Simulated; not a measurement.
{"formula": "V5Rh6Ge", "space_group": "Immm", "property": "altermagnetism and spin splitting", "method": {"name": "r²SCAN", "program": "dft", "known_error": "Its classing of a given order agreed with a second analysis for all 137 antiferromagnets in our tests, so it is as sure as the calculated order and structure."}, "notes": ["In the calculated order, spins are opposed in all of the V1–V3 pairs at 2.62 Å and in none of the V2–V3 pairs at 2.76 Å. An element's sites are numbered as they come in the structure. The real crystal's pattern can be another.", "The remaining notes are on the crystal's structure and ground state.", "r²SCAN can give a metal moments that are too large, or that the real one lacks, and can choose the wrong order."], "structure": {"cell": {"a": 3.998, "b": 6.982, "c": 11.694}, "sites": [["V", "2a", 0, 0, 0], ["V", "4i", 0, 0, 0.308], ["V", "4j", 0.5, 0, 0.1449], ["Rh", "4h", 0, 0.2184, 0.5], ["Rh", "8l", 0, 0.2708, 0.1693], ["Ge", "2d", 0.5, 0, 0.5]], "relaxed_in": "r²SCAN", "starting_structure": "a calculated one from the Alexandria database"}, "values": {"is_altermagnet": false, "largest_spin_moment_within_a_sphere_μB": 1.33}, "ground_state": {"method": "r²SCAN", "program": "dft", "energy_above_hull_meV_per_atom": 0, "magnetic_order": "antiferromagnetic"}, "notes_on_the_results": {"notes": ["It isn't an altermagnet, since a translation takes one spin's atoms to the other's, which makes the two spins' bands the same at every k-point. None of the orders that were searched is one."]}}